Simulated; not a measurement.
{"formula": "ThO2", "space_group": "Fm-3m", "property": "lattice thermal conductivity", "of": {"temperature_K": 300}, "method": {"name": "the phonons' Boltzmann equation with three-phonon, four-phonon and isotope scattering, and wave-like tunnelling between branches, on forces from r²SCAN", "program": "The DFT code, phono3py 4.13 and FourPhonon 1.3, with our own scripts for the force constants", "known_error": "In our test of r²SCAN near 300 K on 44 crystals that are bonded in three dimensions, it lay typically 13% above single crystals' measured values and 50% above polycrystals', and one in ten was off by a factor of 2."}, "notes": ["The conductivity is a mean over directions, for the perfect lattice as it is at 0 K, whether or not that survives to this temperature.", "The force constants were fitted to the forces in 70 randomly displaced supercells, with Born charges found by perturbation theory with r²SCAN.", "The strongest bonds set the cubic forces' share, which says little of a loosely held atom.", "The carriers' medians are weighted by the heat that each mode carries, and that of the free path needn't be the product of the other two. These medians follow whichever modes still carry the heat, so more scattering can raise them.", "Branches are counted from the lowest at each wavevector.", "The phonons' mesh has 4,913 wavevectors, and a listed mode's share of the heat is that of all its equivalent wavevectors together. The modes nearest Γ also stand for the longer waves that the mesh misses, so their shares, and those of the lowest frequencies, depend on the mesh.", "Tunnelling between branches is in the conductivity, and is left out of the shares of the heat and of the medians.", "Wavevectors q are in the reciprocal axes of the conventional cell.", "The vibrations are calculated without spin–orbit coupling, which can shift them with such heavy atoms.", "The remaining notes are on the crystal's structure and ground state.", "The gap in r²SCAN is typically 20 to 30% too narrow, by our tests."], "structure": {"cell": {"a": 5.602}, "sites": [["Th", "4a", 0, 0, 0], ["O", "8c", 0.25, 0.25, 0.25]], "relaxed_in": "r²SCAN", "starting_structure": "a measured one from the Crystallography Open Database"}, "values": {"conductivity_W_per_m_K": 15, "isotopically_pure_conductivity_W_per_m_K": 15, "conductivity_in_100_nm_grains_W_per_m_K": 11, "frequency_below_which_heat_is_carried_in_100_nm_grains_cm-1": {"50%": 125, "90%": 349}, "percent_of_heat_by_the_lowest_three_branches_in_100_nm_grains": 65, "lattice_thermal_diffusivity_mm2_per_s": 6.5, "isochoric_heat_capacity_MJ_per_m3_K": 2.33, "heat_carriers": {"median_free_path_nm": 21, "median_speed_km_per_s": 3.2, "median_lifetime_ps": 8.0, "percent_of_heat_capacity_that_carries_half_the_heat": 4.2}, "frequency_below_which_heat_is_carried_cm-1": {"50%": 95, "90%": 331}, "percent_of_heat_by_frequency_cm-1": {"0 to 50": 25, "50 to 100": 27, "100 to 150": 18, "150 to 200": 4, "200 to 250": 2, "250 to 300": 8, "300 to 350": 9, "350 to 400": 4, "over 400": 3}, "percent_of_heat_by_branch": {"1": 19, "2": 30, "3": 25, "4": 6, "5": 7, "6": 8, "7 to 9": 4}, "modes_that_carry_the_most_heat": [{"branch": 3, "at": "q = (1/17, 1/17, 1/17)", "equivalent_wavevectors": 8, "frequency_cm-1": 33, "speed_km_per_s": 5.4, "lifetime_ps": 80, "percent_of_heat": 4.3}, {"branch": 2, "at": "q = (1/17, 1/17, 1/17)", "equivalent_wavevectors": 8, "frequency_cm-1": 20, "speed_km_per_s": 3.3, "lifetime_ps": 150, "percent_of_heat": 3.0}, {"branch": 1, "at": "q = (1/17, 1/17, 1/17)", "equivalent_wavevectors": 8, "frequency_cm-1": 20, "speed_km_per_s": 3.3, "lifetime_ps": 150, "percent_of_heat": 3.0}, {"branch": 2, "at": "q = (3/17, 1/17, 1/17)", "equivalent_wavevectors": 24, "frequency_cm-1": 36, "speed_km_per_s": 3.2, "lifetime_ps": 53, "percent_of_heat": 2.1}, {"branch": 3, "at": "q = (2/17, 2/17, 0)", "equivalent_wavevectors": 12, "frequency_cm-1": 55, "speed_km_per_s": 5.3, "lifetime_ps": 31, "percent_of_heat": 1.9}, {"branch": 3, "at": "q = (3/17, 1/17, 1/17)", "equivalent_wavevectors": 24, "frequency_cm-1": 66, "speed_km_per_s": 5.5, "lifetime_ps": 15, "percent_of_heat": 1.8}, {"branch": 1, "at": "q = (3/17, 1/17, 1/17)", "equivalent_wavevectors": 24, "frequency_cm-1": 34, "speed_km_per_s": 2.9, "lifetime_ps": 56, "percent_of_heat": 1.8}, {"branch": 3, "at": "q = (2/17, 0, 0)", "equivalent_wavevectors": 6, "frequency_cm-1": 42, "speed_km_per_s": 5.9, "lifetime_ps": 34, "percent_of_heat": 1.6}], "heat_capacity_weighted_anharmonic_linewidth_percent_of_frequency": 1.8, "cubic_forces_at_classical_thermal_displacements_percent_of_harmonic": 12, "four_phonon_percent_of_heat_carrying_phonons_scattering": 3, "tunnelling_percent_of_conductivity": 2}, "measured": ["The measured thermal conductivity of the lattice is 15.4 W/(m K), at about 93% of the theoretical density, at 300 K, on a ceramic (quoted by Peterson and Curtis, Oak Ridge National Laboratory report, 1970).", "Defects scatter too, so a real sample's value tends to lie below a perfect crystal's.", "Measured: thermal conductivity 13 W/(m K) (300 K).", "Measured: thermal conductivity 14 W/(m K) (300 K)."], "ground_state": {"method": "r²SCAN", "program": "dft", "energy_above_hull_meV_per_atom": 0, "magnetic_order": "none"}, "notes_on_the_results": {"notes": ["The conductivity would be 4% higher without four-phonon scattering, and unchanged in the relaxation-time approximation.", "Our own correction for the longest sound waves, which phono3py's mesh samples poorly, gives 7% of the conductivity.", "The grains' walls are taken to scatter every phonon. The conductivity in grains includes 0.35 W/(m K) of tunnelling, which was calculated again with the walls' scattering added to the modes' widths.", "By the fitted force constants, the lowest optical mode at Γ is 269 cm⁻¹, with 88% of its kinetic energy on O and 12% on Th; and the lowest mode of the waves that double the cell, at L, is 95 cm⁻¹, moving the atoms mostly across the wavevector, with 99% of its kinetic energy on Th. A mode can be low because its atoms are heavy, so these shares needn't show which atom is held most loosely.", "A separate calculation of its harmonic spectrum, by frozen waves, found no imaginary mode at its own wavevectors."]}, "run_times": {"this_property": ["Drawing of randomly displaced supercells: 1 s on 4 vCPUs (AMD EPYC).", "r²SCAN single point, 74 runs: from 7 s (18 atoms, 2×2×2 k-mesh) to 26 s (30 atoms, 18 k-points) on 4 vCPUs (AMD EPYC), summing to 17 min.", "r²SCAN DFPT permittivity and Born charges with their ground state (3 atoms, 6×6×6 k-mesh, further k-points of its own for the field's response): 8 s on 4 vCPUs (Intel Xeon).", "phono3py and FourPhonon, phonon Boltzmann transport with three-phonon scattering and randomly sampled four-phonon processes, after a fit of force constants to given forces (3 atoms, 4,913 three-phonon q-points): 93 s on 16 vCPUs (AMD EPYC).", "Together these used 92 vCPU-minutes."]}}